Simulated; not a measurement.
{"formula": "RbK2ZnH5", "space_group": "I4/mcm", "property": "Bader charges", "method": {"name": "r²SCAN, with Bader's analysis of the density", "program": "our DFT code", "known_error": "In our tests on over 100 crystals, our DFT code's and VASP's mean charges of an element differed by 0.01 e in the median, and by about 0.3 e at most, in perchlorates, where our DFT code's match a calculation with all the electrons."}, "notes": ["Sites are numbered by element in the order of the structure's list, and are given only where an element's atoms differ by 0.05 e or more.", "A Bader charge is not an oxidation state: in a salt it's usually smaller, and in an alloy it also counts how the atoms share the space.", "Our own script averages the atoms' charges, and gives any maximum of the density on a bond between two like atoms of a non-metal or metalloid to those atoms.", "The remaining notes are on the crystal's structure and ground state.", "The gap in r²SCAN is typically 20 to 30% too narrow, by our tests."], "structure": {"cell": {"a": 7.545, "c": 11.351}, "sites": [["Rb", "4a", 0, 0, 0.25], ["K", "8h", 0.1785, 0.6785, 0], ["Zn", "4b", 0, 0.5, 0.25], ["H", "4c", 0, 0, 0], ["H", "16l", 0.1232, 0.6232, 0.3375]], "relaxed_in": "r²SCAN", "starting_structure": "a calculated one from the Alexandria database"}, "values": {"mean_charges_e": {"Rb": 0.8, "K": 0.8, "Zn": 0.59, "H": -0.6}, "charges_of_unlike_sites_e": {"H1": -0.77, "H2": -0.56}, "mean_basin_volumes_Å3": {"Rb": 28.5, "K": 22.1, "Zn": 17.4, "H": 14.3}}, "ground_state": {"method": "r²SCAN", "program": "our DFT code", "energy_above_hull_meV_per_atom": 0, "magnetic_order": "none"}, "run_times": {"this_property": ["Our DFT code, r²SCAN single point with Bader charges (18 atoms, 5×5×5 k-mesh): 19 s on 4 vCPUs (Intel Xeon)."]}}